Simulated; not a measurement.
{"formula": "CrCoAs", "space_group": "Pnma", "property": "plasma frequency and Fermi velocity", "method": {"name": "r²SCAN", "program": "The DFT code and BoltzTraP2 26.3.1", "known_error": "In our tests on 28 metals, its plasma frequencies missed the measured ones by 13% in the median and were mostly too high, most of all in the magnets Fe and FeSn, at 1.7 and 2.6 times the measured."}, "notes": ["BoltzTraP2 interpolated the bands from 1456 irreducible k-points. The sums over the Fermi surface are at 300 K, without spin–orbit coupling. The plasma frequency is Drude's, unscreened. All electrons are taken to have one mean free path λ, which isn't calculated. Correlations that make electrons heavier are left out.", "These are the figures of the magnetic order that is given, and can change much with that order.", "The remaining notes are on the crystal's structure and ground state.", "r²SCAN puts the magnetic metals Cr, Fe and Co too low in energy beside many of their compounds, so one that has been made can seem unstable, most of all where that element is among its competing phases.", "r²SCAN can give a metal moments that are too large, or that the real one lacks, and can choose the wrong order.", "r²SCAN's large moments on Cr made several metals' volumes over 5% too large in our tests."], "caution": "The crystal's structure or ground state is in some doubt; see the notes after the results.", "structure": {"cell": {"a": 6.139, "b": 3.756, "c": 6.925}, "sites": [["Cr", "4c", 0.0231, 0.25, 0.1753], ["Co", "4c", 0.1432, 0.25, 0.5604], ["As", "4c", 0.2707, 0.25, 0.8752]], "relaxed_in": "r²SCAN", "starting_structure": "a calculated one from the Open Quantum Materials Database"}, "values": {"plasma_frequency_eV": 1.81, "rms_fermi_velocity_1e5_m_per_s": 2.23, "resistivity_times_mean_free_path_1e-16_ohm_m2": 35.5, "lowest_plasma_frequency_eV": 1.64, "highest_plasma_frequency_eV": 2.07, "resistivity_times_mean_free_path_along_best_axis_1e-16_ohm_m2": 26.2, "resistivity_times_mean_free_path_along_worst_axis_1e-16_ohm_m2": 45.3, "spin_polarisation_of_current_percent": 100}, "ground_state": {"method": "r²SCAN", "program": "dft", "energy_above_hull_meV_per_atom": 56, "magnetic_order": "ferrimagnetic"}, "notes_on_the_results": {"notes": ["The plasma frequency is 2.07 eV along b, 1.69 along c and 1.64 along a, with a root mean square of 1.81.", "The resistivity times λ is 26.2 × 10⁻¹⁶ Ω m² along b, 41.4 along a and 45.3 along c, with a harmonic mean of 35.5.", "The mean plasma frequency is 1.81 eV for the majority spin and 0.08 eV for the minority spin, which add in squares. In these sums the two spins have 0.33 and 0.01 states per eV and atom, with root-mean-square velocities of 2.25 and 0.66 × 10⁵ m/s. With one relaxation time, the current's spin polarisation is 100%, in favour of the majority spin.", "The remaining notes are on the crystal's structure and ground state.", "Another structure of this formula, one from the Materials Project in space group P-62m, lies 9 meV per atom below the crystal.", "In its magnetic order, a distortion shifts atoms by up to 0.01 Å, which is averaged out in the structure that is given."]}, "run_times": {"this_property": ["r²SCAN single point with band energies, 10 runs (12 atoms, 600 k-points, spin-polarised): from 44 s (bands at 90 k-points) to 2.5 min (bands at 485 k-points) on 16 vCPUs, summing to 12 min.", "BoltzTraP2, band interpolation and Boltzmann transport, 4 runs (12 atoms, 14 bands): from 5 s (90 irreducible k-points) to 17 s (1,456 irreducible k-points) on 4 vCPUs (AMD EPYC), summing to 35 s.", "Together these used 3.3 vCPU-hours."]}}